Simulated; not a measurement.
{"material": "TiAl₃ on InP(001)", "family": "metallic compounds on III–V and II–VI semiconductors", "design": {"semiconductor": "InP", "face": "(001)", "contact": "TiAl3"}, "name": "TiAl₃ on InP(001)", "semiconductor": "InP", "semiconductor_face": "(001)", "contact": "TiAl3", "contact_structure": "D0₂₂", "contact_space_group": "I4/mmm", "spin": "none, so any magnetic order is left out", "terminating_element": null, "segregated_element": null, "method": "Periodic cells of alternating semiconductor and contact, each with two interfaces and its own orientation of the contact, which takes the strain. The learned potential PET-MAD chose each cell's endings and arrangement. Our DFT code then relaxed all but the semiconductor's middle in r²SCAN (PAW, 480 eV). A barrier joins r²SCAN's Fermi level to the bulk's HSE06 band edges through the electrostatic potential in that middle, with spin–orbit coupling in the valence edge. It and the interface energy are means of the cell's two interfaces. The interface energy is against the bulk semiconductor and the strained contact, whose strain energy is the learned potential's, at the chemical potentials given, which are in the middle of any range that is left free, and against the pure element for any added atoms. That with no reservoir has each cell at the potentials that favour it least, of those that the two crystals allow. A relaxation has settled once its forces are under 0.12 eV/Å and the next step promises under 0.03 eV, or once they are under 0.35 eV/Å and two steps have gained under 0.03 eV.", "check_against_measurements": {"summary": "This method failed its comparison with measurements on such contacts. Against 47 published barriers of cleanly laid contacts on III–V crystals, nearly all pure metals and two on an antimony-covered face, it was 0.30 eV off (root mean square), and 0.19 eV too low on average. The difference between two contacts on one crystal was 0.22 eV off, which is worse than the 0.17 eV of predicting none, though the difference between two semiconductors under one metal did beat that. These compounds, the ordered alloys and interface energies are unchecked. So these values are this method's, and aren't known to be a real contact's.", "properties": {}}, "notes": ["every interface is clean and at 0 K; the search lets the outer 3 to 4 Å of each crystal mix, which for a reactive metal can take up most or all of the contact, as that may be only 11 Å thick", "the search is short and can miss the lowest arrangement, and the barriers have no image lowering or band bending", "the k-mesh is shifted to leave out the zone's centre, so states at a band's very edge aren't sampled; a negative barrier means that the Fermi level lies in the band, and its size is rough", "VASP supplied the band edges' small steps from the k-mesh to the true extrema, and the spin–orbit shift"], "caution": "Some of these results are doubtful; see the notes after them.", "electron_barrier_eV": 0.32, "hole_barrier_eV": 1.02, "hse06_band_gap_eV": 1.34, "interface_energy_J_per_m2": 0.79, "interface_energy_with_no_reservoir_J_per_m2": 1.38, "values_are": "means over the cells", "cells_without_a_result": 0, "barrier_standard_error_eV": 0.24, "barrier_standard_error_is": "from these cells' scatter", "chemical_potentials_against_the_elements_eV": {"In": -0.38, "P": -0.38, "Ti": -0.87, "Al": -0.29}, "cells": [{"contact_face": "(001)", "contact_strains_percent": [-2.4, -2.4], "area_angstrom2": 69.7, "formula": "Al44In32P37Ti20", "electron_barrier_eV": 0.56, "hole_barrier_eV": 0.78, "interface_energy_J_per_m2": 0.7, "k_mesh": [4, 4, 1], "largest_force_eV_per_angstrom": 0.044, "relaxation_settled": true, "thickest_mixed_layer_angstrom": 0.0, "contact_atoms": 64, "contact_atoms_over_3.6_angstrom_from_the_semiconductors": 32, "structure_from_the_learned_potential": {"lattice_angstrom": [[8.349, 0.0, 0.0], [0.0, 8.349, 0.0], [-2.931, -1.047, 39.24]], "species": ["Al", "Al", "Al", "Al", "Al", "Al", "Al", "Al", "Al", "Al", "Al", "Al", "Ti", "Ti", "Ti", "Ti", "Ti", "P", "P", "P", "P", "P", "In", "In", "In", "In", "P", "P", "P", "P", "In", "In", "In", "In", "P", "P", "P", "P", "In", "In", "In", "In", "P", "P", "P", "P", "In", "In", "In", "In", "P", "P", "P", "P", "In", "In", "In", "In", "P", "P", "P", "P", "In", "In", "In", "In", "P", "P", "P", "P", "In", "In", "In", "In", "P", "P", "P", "P", "In", "In", "In", "In", "P", "P", "P", "P", "Ti", "Ti", "Ti", "Ti", "Ti", "Al", "Al", "Al", "Al", "Al", "Al", "Al", "Al", "Al", "Al", "Al", "Al", "Ti", "Ti", "Ti", "Ti", "Ti", "Al", "Al", "Al", "Al", "Al", "Al", "Al", "Al", "Al", "Al", "Al", "Al", "Al", "Al", "Al", "Ti", "Ti", "Ti", "Ti", "Ti", "Al", "Al", "Al", "Al", "Al"], "cartesian_positions_angstrom": [[3.745, 1.448, -15.473], [7.078, 3.155, -15.468], [2.924, 7.313, -15.461], [0.431, 8.123, -15.463], [2.08, 4.845, -15.427], [5.409, 6.477, -15.416], [6.244, 0.628, -15.399], [1.272, 2.324, -15.385], [7.922, 5.641, -15.374], [4.557, 3.96, -15.349], [7.942, 1.465, -13.461], [6.23, 4.743, -13.284], [2.239, 0.547, -13.262], [7.007, 7.286, -13.223], [0.663, 4.132, -13.148], [5.085, 2.154, -13.101], [3.664, 5.827, -13.126], [4.59, 8.138, -13.032], [2.835, 3.115, -12.787], [1.245, 6.536, -12.719], [7.163, 3.037, -11.916], [0.356, 8.293, -11.682], [5.723, 6.175, -10.631], [2.676, 6.205, -10.328], [2.881, 2.165, -10.267], [5.775, 2.095, -9.955], [2.205, 0.004, -8.952], [6.251, 8.188, -8.928], [2.076, 4.176, -8.874], [6.169, 4.317, -8.789], [4.111, 4.213, -7.296], [4.218, 8.326, -7.354], [-0.037, 4.173, -7.408], [0.046, 8.317, -7.504], [4.166, 6.285, -5.846], [4.177, 2.083, -5.895], [0.017, 6.271, -5.928], [-0.004, 2.052, -5.955], [6.262, 2.087, -4.428], [6.262, 6.262, -4.428], [2.087, 2.087, -4.428], [2.087, 6.262, -4.428], [6.262, 4.174, -2.952], [6.262, 0.0, -2.952], [2.087, 4.174, -2.952], [2.087, 0.0, -2.952], [0.0, 8.349, -1.476], [0.0, 4.174, -1.476], [4.174, 8.349, -1.476], [4.174, 4.174, -1.476], [0.0, 2.087, 0.0], [0.0, 6.262, 0.0], [4.174, 2.087, 0.0], [4.174, 6.262, 0.0], [2.087, 6.262, 1.476], [2.087, 2.087, 1.476], [6.262, 6.262, 1.476], [6.262, 2.087, 1.476], [2.087, 0.0, 2.952], [2.087, 4.174, 2.952], [6.262, 0.0, 2.952], [6.262, 4.174, 2.952], [4.174, 4.174, 4.428], [4.174, 8.349, 4.428], [0.0, 4.174, 4.428], [0.0, 0.0, 4.428], [4.174, 6.261, 5.931], [4.173, 2.086, 5.88], [-0.0, 6.261, 5.904], [-0.001, 2.087, 5.905], [6.24, 2.067, 7.365], [6.281, 6.23, 7.409], [2.104, 2.106, 7.366], [2.066, 6.297, 7.41], [6.304, 8.334, 8.851], [2.039, 4.19, 8.851], [6.244, 4.132, 8.897], [2.102, 0.043, 8.901], [4.128, 4.064, 10.362], [4.215, 0.117, 10.365], [8.347, 0.489, 10.39], [8.342, 3.693, 10.392], [8.335, 6.268, 11.615], [4.16, 6.271, 12.386], [5.834, 2.832, 12.792], [2.482, 1.363, 12.795], [8.334, 2.095, 12.91], [1.933, 7.259, 12.952], [6.384, 5.28, 12.954], [3.511, 3.636, 13.077], [4.804, 0.56, 13.081], [7.447, 7.912, 13.134], [0.869, 4.628, 13.136], [0.815, 0.427, 15.163], [7.497, 3.765, 15.163], [5.796, 7.094, 15.177], [2.515, 5.449, 15.18], [6.644, 1.274, 15.214], [1.671, 2.917, 15.214], [8.33, 6.271, 15.23], [3.321, 7.96, 15.268], [4.992, 4.582, 15.269], [4.157, 2.098, 15.308], [0.818, 4.6, 17.35], [5.842, 2.935, 17.365], [2.472, 1.257, 17.365], [7.497, 7.939, 17.35], [4.157, 6.27, 17.356], [8.33, 2.096, 17.356], [4.99, 0.427, 17.388], [1.651, 7.101, 17.374], [6.661, 5.438, 17.374], [3.321, 3.763, 17.39], [7.499, 3.766, 19.52], [4.155, 2.095, 19.526], [0.814, 0.426, 19.516], [5.827, 7.104, 19.518], [2.485, 5.432, 19.521], [1.647, 2.93, 19.524], [6.662, 1.263, 19.521], [3.32, 7.938, 19.522], [8.332, 6.268, 19.518], [4.991, 4.6, 19.523], [1.662, 7.102, 21.684], [6.658, 5.43, 21.679], [3.32, 3.758, 21.694], [8.326, 2.101, 21.704], [4.989, 0.428, 21.679], [0.817, 4.599, 21.675], [5.825, 2.933, 21.663], [2.475, 1.26, 21.656], [7.496, 7.938, 21.644], [4.157, 6.262, 21.664]]}, "structure_relaxed_in_r2scan": {"lattice_angstrom": [[8.349, 0.0, 0.0], [0.0, 8.349, 0.0], [-2.937, -1.031, 39.221]], "species": ["Al", "Al", "Al", "Al", "Al", "Al", "Al", "Al", "Al", "Al", "Al", "Al", "Ti", "Ti", "Ti", "Ti", "Ti", "P", "P", "P", "P", "P", "In", "In", "In", "In", "P", "P", "P", "P", "In", "In", "In", "In", "P", "P", "P", "P", "In", "In", "In", "In", "P", "P", "P", "P", "In", "In", "In", "In", "P", "P", "P", "P", "In", "In", "In", "In", "P", "P", "P", "P", "In", "In", "In", "In", "P", "P", "P", "P", "In", "In", "In", "In", "P", "P", "P", "P", "In", "In", "In", "In", "P", "P", "P", "P", "Ti", "Ti", "Ti", "Ti", "Ti", "Al", "Al", "Al", "Al", "Al", "Al", "Al", "Al", "Al", "Al", "Al", "Al", "Ti", "Ti", "Ti", "Ti", "Ti", "Al", "Al", "Al", "Al", "Al", "Al", "Al", "Al", "Al", "Al", "Al", "Al", "Al", "Al", "Al", "Ti", "Ti", "Ti", "Ti", "Ti", "Al", "Al", "Al", "Al", "Al"], "cartesian_positions_angstrom": [[3.751, 1.437, -15.485], [7.093, 3.134, -15.46], [2.933, 7.306, -15.469], [0.428, 8.126, -15.447], [2.086, 4.829, -15.442], [5.415, 6.458, -15.416], [6.243, 0.612, -15.423], [1.271, 2.314, -15.413], [7.923, 5.626, -15.395], [4.571, 3.94, -15.369], [7.937, 1.464, -13.44], [6.239, 4.714, -13.27], [2.232, 0.56, -13.27], [7.042, 7.273, -13.241], [0.664, 4.107, -13.206], [5.108, 2.142, -13.112], [3.638, 5.816, -13.088], [4.599, 8.116, -12.982], [2.857, 3.116, -12.85], [1.238, 6.557, -12.821], [7.193, 3.026, -11.86], [0.359, 8.238, -11.664], [5.73, 6.199, -10.65], [2.675, 6.23, -10.314], [2.865, 2.153, -10.302], [5.748, 2.093, -9.962], [2.198, 0.015, -8.93], [6.235, 8.184, -8.926], [2.064, 4.172, -8.895], [6.151, 4.333, -8.806], [4.097, 4.231, -7.308], [4.208, 8.338, -7.343], [-0.048, 4.176, -7.417], [0.034, 8.317, -7.493], [4.163, 6.291, -5.846], [4.177, 2.1, -5.897], [0.015, 6.266, -5.931], [-0.008, 2.058, -5.961], [6.262, 2.087, -4.428], [6.262, 6.262, -4.428], [2.087, 2.087, -4.428], [2.087, 6.262, -4.428], [6.262, 4.174, -2.952], [6.262, 0.0, -2.952], [2.087, 4.174, -2.952], [2.087, 0.0, -2.952], [0.0, 8.349, -1.476], [0.0, 4.174, -1.476], [4.174, 8.349, -1.476], [4.174, 4.174, -1.476], [0.0, 2.087, 0.0], [0.0, 6.262, 0.0], [4.174, 2.087, 0.0], [4.174, 6.262, 0.0], [2.087, 6.262, 1.476], [2.087, 2.087, 1.476], [6.262, 6.262, 1.476], [6.262, 2.087, 1.476], [2.087, 0.0, 2.952], [2.087, 4.174, 2.952], [6.262, 0.0, 2.952], [6.262, 4.174, 2.952], [4.174, 4.174, 4.428], [4.174, 8.349, 4.428], [0.0, 4.174, 4.428], [0.0, 0.0, 4.428], [4.174, 6.262, 5.936], [4.174, 2.087, 5.879], [0.0, 6.262, 5.907], [0.0, 2.087, 5.906], [6.242, 2.081, 7.36], [6.283, 6.243, 7.414], [2.106, 2.093, 7.363], [2.066, 6.282, 7.416], [6.327, 8.357, 8.848], [2.024, 4.167, 8.851], [6.249, 4.137, 8.898], [2.1, 0.037, 8.903], [4.126, 4.012, 10.346], [4.228, 0.174, 10.345], [8.366, 0.508, 10.412], [8.329, 3.672, 10.41], [8.33, 6.263, 11.516], [4.156, 6.272, 12.724], [5.854, 2.836, 12.836], [2.472, 1.357, 12.839], [8.333, 2.096, 12.941], [1.904, 7.242, 12.987], [6.411, 5.299, 12.988], [3.541, 3.643, 13.057], [4.783, 0.549, 13.058], [7.454, 7.891, 13.1], [0.866, 4.648, 13.1], [0.817, 0.44, 15.175], [7.501, 3.752, 15.173], [5.799, 7.083, 15.191], [2.52, 5.457, 15.19], [6.651, 1.269, 15.225], [1.665, 2.922, 15.224], [8.336, 6.271, 15.22], [3.308, 7.967, 15.279], [5.009, 4.573, 15.281], [4.158, 2.096, 15.313], [0.82, 4.603, 17.344], [5.84, 2.927, 17.361], [2.475, 1.266, 17.359], [7.498, 7.939, 17.339], [4.162, 6.267, 17.346], [8.333, 2.098, 17.352], [4.992, 0.423, 17.391], [1.652, 7.104, 17.365], [6.669, 5.436, 17.365], [3.323, 3.767, 17.392], [7.504, 3.767, 19.511], [4.156, 2.092, 19.522], [0.815, 0.432, 19.504], [5.83, 7.102, 19.509], [2.487, 5.434, 19.509], [1.653, 2.93, 19.513], [6.662, 1.266, 19.508], [3.324, 7.94, 19.515], [8.336, 6.27, 19.498], [4.994, 4.596, 19.518], [1.661, 7.1, 21.67], [6.667, 5.438, 21.666], [3.317, 3.757, 21.682], [8.329, 2.108, 21.684], [4.991, 0.424, 21.665], [0.822, 4.6, 21.652], [5.823, 2.935, 21.644], [2.481, 1.26, 21.644], [7.499, 7.947, 21.619], [4.161, 6.262, 21.647]]}}, {"contact_face": "(110)", "contact_strains_percent": [2.9, -2.5], "area_angstrom2": 69.7, "formula": "Al49In32P38Ti18", "electron_barrier_eV": 0.09, "hole_barrier_eV": 1.25, "interface_energy_J_per_m2": 0.88, "rough_electron_barriers_at_the_semiconductors_upper_and_lower_faces_from_the_field_in_its_middle_eV": [-0.15, 0.33], "k_mesh": [4, 4, 1], "largest_force_eV_per_angstrom": 0.089, "relaxation_settled": true, "thickest_mixed_layer_angstrom": 0.3, "contact_atoms": 67, "contact_atoms_over_3.6_angstrom_from_the_semiconductors": 42, "structure_from_the_learned_potential": {"lattice_angstrom": [[-8.349, 0.0, 0.0], [-4.174, -8.349, 0.0], [-4.091, -4.041, 40.386]], "species": ["Al", "Al", "Ti", "Al", "Ti", "Ti", "Al", "Al", "Al", "Al", "Al", "Al", "Al", "Ti", "Ti", "Al", "Ti", "Al", "P", "P", "P", "P", "P", "Al", "In", "In", "In", "In", "P", "P", "P", "P", "In", "In", "In", "In", "P", "P", "P", "P", "In", "In", "In", "In", "P", "P", "P", "P", "In", "In", "In", "In", "P", "P", "P", "P", "In", "In", "In", "In", "P", "P", "P", "P", "In", "In", "In", "In", "P", "P", "P", "P", "In", "In", "In", "In", "P", "P", "P", "P", "In", "In", "In", "In", "P", "P", "P", "P", "P", "Al", "Al", "Al", "Ti", "Ti", "Ti", "Al", "Al", "Al", "Al", "Al", "Al", "Ti", "Ti", "Ti", "Al", "Al", "Al", "Al", "Al", "Al", "Al", "Al", "Al", "Ti", "Ti", "Ti", "Al", "Al", "Al", "Al", "Al", "Al", "Al", "Al", "Al", "Ti", "Ti", "Ti", "Al", "Al", "Al", "Al", "Al", "Al", "Al", "Al", "Al"], "cartesian_positions_angstrom": [[-6.336, -0.823, -16.116], [-2.163, -3.617, -16.112], [-2.173, -0.832, -16.134], [-6.342, -6.392, -16.077], [-6.34, -3.607, -16.11], [-10.516, -6.395, -16.057], [-4.256, -2.206, -14.837], [-4.24, -7.8, -14.834], [-8.426, -2.231, -14.821], [-4.256, -4.982, -14.809], [-8.432, -7.781, -14.794], [-8.446, -4.998, -14.782], [-2.073, -0.842, -13.452], [-6.303, -0.825, -13.372], [-2.24, -3.562, -13.359], [-6.329, -3.575, -13.372], [-6.322, -6.391, -13.271], [-10.644, -6.381, -13.283], [-4.264, -8.018, -12.381], [-4.315, -4.843, -12.364], [-8.426, -4.81, -12.33], [-8.312, -8.003, -12.32], [-4.132, -1.94, -12.192], [-8.399, -2.238, -12.116], [-10.4, -6.229, -10.484], [-6.263, -6.259, -10.476], [-6.306, -2.077, -10.324], [-2.014, -2.118, -10.245], [-6.243, -4.2, -8.897], [-10.397, -8.3, -8.896], [-6.275, -8.314, -8.878], [-10.478, -4.229, -8.836], [0.017, -0.004, -7.415], [-4.171, 0.014, -7.373], [-8.345, -4.168, -7.4], [-4.2, -4.193, -7.353], [-4.177, -6.286, -5.906], [-8.345, -6.248, -5.91], [-8.345, -2.084, -5.924], [-4.176, -2.085, -5.912], [-6.262, -2.087, -4.428], [-2.087, -2.087, -4.428], [-6.262, -6.262, -4.428], [-10.436, -6.262, -4.428], [-10.436, -8.349, -2.952], [-6.262, -8.349, -2.952], [-6.262, -4.174, -2.952], [-2.087, -4.174, -2.952], [-4.174, -4.174, -1.476], [-8.349, -4.174, -1.476], [0.0, 0.0, -1.476], [-4.174, 0.0, -1.476], [-4.174, -2.087, 0.0], [-8.349, -2.087, 0.0], [-4.174, -6.262, 0.0], [-8.349, -6.262, 0.0], [-10.436, -6.262, 1.476], [-6.262, -6.262, 1.476], [-6.262, -2.087, 1.476], [-2.087, -2.087, 1.476], [-2.087, -4.174, 2.952], [-6.262, -4.174, 2.952], [-10.436, -8.349, 2.952], [-6.262, -8.349, 2.952], [-4.174, 0.0, 4.428], [0.0, 0.0, 4.428], [-4.174, -4.174, 4.428], [-8.349, -4.174, 4.428], [-8.355, -6.267, 5.9], [-4.18, -6.258, 5.901], [-4.174, -2.088, 5.937], [-8.337, -2.088, 5.953], [-2.095, -2.087, 7.407], [-6.241, -2.086, 7.431], [-10.444, -6.264, 7.346], [-6.27, -6.258, 7.346], [-6.222, -8.313, 8.871], [-10.399, -4.212, 8.874], [-10.466, -8.301, 8.892], [-6.294, -4.223, 8.892], [-4.155, -4.546, 10.234], [-8.325, -7.977, 10.233], [-8.362, -0.047, 10.433], [-8.365, -4.13, 10.434], [-8.522, -2.089, 11.964], [-4.111, -6.412, 12.182], [-8.28, -6.112, 12.184], [-4.348, -3.221, 12.416], [-4.352, -0.951, 12.417], [-10.347, -4.863, 13.303], [-6.173, -7.66, 13.304], [-6.509, -2.086, 13.318], [-6.175, -4.92, 13.383], [-10.351, -7.603, 13.384], [-2.228, -2.086, 13.398], [-8.363, -0.678, 14.745], [-8.365, -3.489, 14.746], [-8.311, -6.253, 14.793], [-4.136, -6.266, 14.794], [-4.188, -3.501, 14.871], [-4.188, -0.669, 14.873], [-6.258, -7.645, 16.062], [-10.433, -4.876, 16.061], [-6.277, -2.085, 16.074], [-6.257, -4.87, 16.108], [-10.432, -7.652, 16.11], [-2.074, -2.086, 16.113], [-4.171, -6.254, 17.476], [-8.347, -3.481, 17.448], [-4.175, -0.694, 17.513], [-4.176, -3.474, 17.513], [-8.348, -0.688, 17.45], [-8.346, -6.265, 17.476], [-10.437, -7.652, 18.833], [-6.262, -4.868, 18.829], [-2.083, -2.085, 18.83], [-6.247, -7.652, 18.814], [-10.422, -4.869, 18.813], [-6.271, -2.086, 18.827], [-8.348, -0.694, 20.181], [-8.346, -6.262, 20.178], [-4.172, -3.473, 20.19], [-4.171, -6.258, 20.182], [-8.35, -3.476, 20.18], [-4.172, -0.696, 20.196], [-6.262, -2.086, 21.562], [-6.256, -7.652, 21.547], [-10.434, -4.868, 21.545], [-2.077, -2.086, 21.559], [-10.43, -7.653, 21.547], [-6.256, -4.871, 21.537], [-8.348, -3.475, 22.887], [-4.17, -0.694, 22.888], [-4.17, -6.261, 22.885], [-8.347, -0.696, 22.892], [-8.348, -6.26, 22.875], [-4.173, -3.474, 22.878]]}, "structure_relaxed_in_r2scan": {"lattice_angstrom": [[-8.349, 0.0, 0.0], [-4.174, -8.349, 0.0], [-4.086, -4.05, 40.377]], "species": ["Al", "Al", "Ti", "Al", "Ti", "Ti", "Al", "Al", "Al", "Al", "Al", "Al", "Al", "Ti", "Ti", "Al", "Ti", "Al", "P", "P", "P", "P", "P", "Al", "In", "In", "In", "In", "P", "P", "P", "P", "In", "In", "In", "In", "P", "P", "P", "P", "In", "In", "In", "In", "P", "P", "P", "P", "In", "In", "In", "In", "P", "P", "P", "P", "In", "In", "In", "In", "P", "P", "P", "P", "In", "In", "In", "In", "P", "P", "P", "P", "In", "In", "In", "In", "P", "P", "P", "P", "In", "In", "In", "In", "P", "P", "P", "P", "P", "Al", "Al", "Al", "Ti", "Ti", "Ti", "Al", "Al", "Al", "Al", "Al", "Al", "Ti", "Ti", "Ti", "Al", "Al", "Al", "Al", "Al", "Al", "Al", "Al", "Al", "Ti", "Ti", "Ti", "Al", "Al", "Al", "Al", "Al", "Al", "Al", "Al", "Al", "Ti", "Ti", "Ti", "Al", "Al", "Al", "Al", "Al", "Al", "Al", "Al", "Al"], "cartesian_positions_angstrom": [[-6.341, -0.809, -16.101], [-2.172, -3.605, -16.117], [-2.173, -0.823, -16.143], [-6.356, -6.381, -16.076], [-6.353, -3.594, -16.124], [-10.522, -6.385, -16.071], [-4.261, -2.193, -14.852], [-4.249, -7.785, -14.841], [-8.433, -2.222, -14.849], [-4.272, -4.971, -14.845], [-8.419, -7.759, -14.804], [-8.452, -4.998, -14.784], [-2.064, -0.843, -13.468], [-6.265, -0.791, -13.33], [-2.256, -3.554, -13.366], [-6.334, -3.535, -13.401], [-6.307, -6.341, -13.264], [-10.695, -6.344, -13.317], [-4.267, -8.029, -12.368], [-4.332, -4.832, -12.419], [-8.444, -4.805, -12.335], [-8.26, -7.992, -12.324], [-4.079, -1.911, -12.183], [-8.425, -2.235, -12.111], [-10.341, -6.272, -10.515], [-6.274, -6.285, -10.478], [-6.307, -2.072, -10.338], [-2.019, -2.133, -10.224], [-6.25, -4.198, -8.897], [-10.393, -8.316, -8.872], [-6.273, -8.329, -8.853], [-10.482, -4.261, -8.837], [0.021, -0.005, -7.407], [-4.168, 0.004, -7.359], [-8.352, -4.173, -7.408], [-4.204, -4.196, -7.363], [-4.18, -6.285, -5.892], [-8.344, -6.248, -5.895], [-8.346, -2.09, -5.91], [-4.176, -2.096, -5.895], [-6.262, -2.087, -4.428], [-2.087, -2.087, -4.428], [-6.262, -6.262, -4.428], [-10.436, -6.262, -4.428], [-10.436, -8.349, -2.952], [-6.262, -8.349, -2.952], [-6.262, -4.174, -2.952], [-2.087, -4.174, -2.952], [-4.174, -4.174, -1.476], [-8.349, -4.174, -1.476], [0.0, 0.0, -1.476], [-4.174, 0.0, -1.476], [-4.174, -2.087, 0.0], [-8.349, -2.087, 0.0], [-4.174, -6.262, 0.0], [-8.349, -6.262, 0.0], [-10.436, -6.262, 1.476], [-6.262, -6.262, 1.476], [-6.262, -2.087, 1.476], [-2.087, -2.087, 1.476], [-2.087, -4.174, 2.952], [-6.262, -4.174, 2.952], [-10.436, -8.349, 2.952], [-6.262, -8.349, 2.952], [-4.174, 0.0, 4.428], [0.0, 0.0, 4.428], [-4.174, -4.174, 4.428], [-8.349, -4.174, 4.428], [-8.351, -6.266, 5.892], [-4.176, -6.26, 5.889], [-4.16, -2.087, 5.922], [-8.335, -2.088, 5.945], [-2.09, -2.089, 7.424], [-6.226, -2.086, 7.421], [-10.44, -6.274, 7.348], [-6.262, -6.258, 7.346], [-6.212, -8.304, 8.885], [-10.388, -4.226, 8.881], [-10.442, -8.314, 8.881], [-6.254, -4.215, 8.872], [-4.136, -4.56, 10.276], [-8.316, -7.977, 10.27], [-8.331, -0.056, 10.456], [-8.318, -4.144, 10.431], [-8.53, -2.115, 11.94], [-4.106, -6.429, 12.214], [-8.284, -6.104, 12.209], [-4.45, -3.224, 12.46], [-4.436, -0.953, 12.461], [-10.312, -4.835, 13.309], [-6.136, -7.671, 13.308], [-6.58, -2.072, 13.324], [-6.179, -4.92, 13.382], [-10.354, -7.593, 13.384], [-2.273, -2.071, 13.322], [-8.368, -0.667, 14.776], [-8.368, -3.485, 14.778], [-8.319, -6.247, 14.81], [-4.145, -6.26, 14.809], [-4.183, -3.512, 14.886], [-4.184, -0.645, 14.891], [-6.26, -7.618, 16.057], [-10.431, -4.887, 16.049], [-6.286, -2.079, 16.073], [-6.268, -4.857, 16.115], [-10.444, -7.649, 16.122], [-2.087, -2.077, 16.088], [-4.169, -6.25, 17.483], [-8.352, -3.473, 17.46], [-4.177, -0.69, 17.517], [-4.176, -3.471, 17.513], [-8.354, -0.686, 17.458], [-8.345, -6.259, 17.478], [-10.436, -7.65, 18.833], [-6.264, -4.863, 18.83], [-2.088, -2.082, 18.818], [-6.253, -7.646, 18.816], [-10.426, -4.867, 18.815], [-6.28, -2.081, 18.829], [-8.353, -0.689, 20.182], [-8.347, -6.258, 20.172], [-4.172, -3.47, 20.188], [-4.17, -6.255, 20.174], [-8.355, -3.472, 20.176], [-4.172, -0.693, 20.189], [-6.264, -2.082, 21.552], [-6.258, -7.653, 21.529], [-10.435, -4.86, 21.53], [-2.08, -2.082, 21.542], [-10.437, -7.646, 21.534], [-6.263, -4.867, 21.526], [-8.353, -3.472, 22.88], [-4.169, -0.696, 22.867], [-4.17, -6.257, 22.868], [-8.352, -0.697, 22.886], [-8.349, -6.256, 22.856], [-4.167, -3.464, 22.869]]}}], "notes_on_the_results": {"notes": ["in cells 1 and 2 the two interfaces together are rich in the semiconductor's anions, as the search could choose among a face's endings and add atoms; a real contact with fewer to draw on could have another barrier", "at electron barriers under 0.09 eV the Fermi level is inside r²SCAN's own conduction band, whose electrons may hold the barrier up", "the search could add or remove atoms at the chemical potentials given, as if from a reservoir, and the interface energy includes what that gained; had the two crystals been their only source, with pure elements left over, the same cells would give 1.38 J/m², or less if those elements reacted in turn"]}, "run_times": ["structure search with the learned potential PET-MAD, 2 runs (133 to 137 atoms): 763 to 803 s each on 16 vCPUs (AMD EPYC).", "r²SCAN relaxation in our DFT code, 2 runs (133 to 137 atoms): 141 to 303 s each on 16 vCPUs (Intel Xeon).", "r²SCAN single point in our DFT code (133 atoms): 378 s on 16 vCPUs (AMD EPYC).", "r²SCAN single point in our DFT code (137 atoms): 179 s on 16 vCPUs (Intel Xeon)."]}